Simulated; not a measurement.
{"formula": "Tl2ScInBr6", "space_group": "R-3", "property": "relaxed structure and formation energy", "method": {"name": "r²SCAN+rVV10", "program": "our DFT code"}, "notes": ["The values with spin–orbit coupling rest on a further run, with no atom moved. All the others leave it out. In our tests on six compounds, our DFT code and VASP differed by 0.01 eV per atom on average in the coupling's effect on the formation energy.", "The hull is built from a list of measured and predicted phases of these elements, in the same method. Most of those were relaxed by a learned potential and then loosely by DFT, which in a few left the potential's cell as it was.", "In our tests the cohesive energies of 22 transition metals missed by 0.4 eV per atom on average, and a compound carries its elements' errors in proportion.", "Without spin–orbit coupling, which lowers free atoms of Tl, Pb, Bi and Po, the cohesive energy is too high.", "Our list of phases has no other structure of this formula, so none was compared.", "The gap of a halide in r²SCAN+rVV10 is typically 25 to 35% too narrow, by our tests.", "With spin–orbit coupling a gap in r²SCAN+rVV10 is usually too narrow, so it needn't be nearer the real one than the gap without."], "structure": {"cell": {"a": 8.266, "c": 17.075}, "sites": [["Tl", "6c", 0, 0, 0.2434], ["Sc", "3a", 0, 0, 0], ["In", "3b", 0, 0, 0.5], ["Br", "18f", 0.0393, 0.2791, 0.0889]], "relaxed_in": "r²SCAN+rVV10", "before_relaxation": {"source": "a calculated one from the Alexandria database", "space_group": "R3", "cell": {"a": 8.017, "c": 20.329}, "sites": [["Tl", "3a", 0, 0, 0], ["Tl", "3a", 0, 0, 0.4893], ["Sc", "3a", 0, 0, 0.6986], ["In", "3a", 0, 0, 0.2072], ["Br", "9b", 0.0342, 0.4199, 0.4374], ["Br", "9b", 0.0863, 0.7047, 0.2844]]}}, "values": {"formation_energy_eV_per_atom": -1.285, "energy_above_hull_meV_per_atom": 41, "cohesive_energy_eV_per_atom": 3.33, "band_gap_eV": 2.3, "gap_is_direct": false, "least_direct_gap_eV": 2.37, "density_g_per_cm3": 5.17, "volume_Å3_per_atom": 33.68, "magnetic_order": "none", "formation_energy_with_spin_orbit_eV_per_atom": -1.245, "band_gap_with_spin_orbit_eV": 2.2, "least_direct_gap_with_spin_orbit_eV": 2.27, "dimensions_of_bonding": 3, "is_polar": false, "nearest_neighbours_Å": {"Sc–Br": 2.64, "In–Br": 3.18, "Tl–Br": 3.33}, "neighbours": {"Tl": "6 Br (3 at 3.33 and 3 at 3.41 Å)", "Sc": "6 Br at 2.64 Å [ScBr₆ octahedron]", "In": "6 Br at 3.18 Å", "Br": "1 Sc at 2.64 Å, 1 In at 3.18 Å and 2 Tl at 3.33 and 3.41 Å"}, "lowest_mixture_of_other_formulas": [{"formula": "Tl3ScBr6", "space_group": "P4_2/m", "share_of_atoms": 0.667, "formation_energy_eV_per_atom": -1.377, "structure_is_by_analogy": true}, {"formula": "InBr", "space_group": "Cmcm", "share_of_atoms": 0.2, "formation_energy_eV_per_atom": -0.741, "structure_is_from": "the Materials Project"}, {"formula": "ScBr3", "space_group": "R-3", "share_of_atoms": 0.133, "formation_energy_eV_per_atom": -1.954, "structure_is_by_analogy": true}], "energy_above_that_mixture_meV_per_atom": 41}, "notes_on_the_results": {"notes": ["DFT reaches this structure both by itself and after a learned potential has taken the relaxation's first steps. No distortion of lower symmetry was looked for, except any that an order of spins or orbitals brings, so the crystal may be unstable against one.", "The crystal's relaxation began in space group R3 with 10 atoms in the primitive cell, and ended within 0.03 Å of the higher symmetry of space group R-3.", "Through its 6 Br, Tl shares a face with 1 Sc, edges with 3 Tl and 3 In, and corners with 3 Sc. Through its 6 Br, Sc shares faces with 2 Tl, and corners with 6 Tl and 6 In. Through its 6 Br, In shares edges with 6 Tl, and corners with 6 Sc.", "The formation energy is relative to hcp Tl, hcp Sc (ferromagnetic in r²SCAN+rVV10, unlike the real metal; the moments lower that metal by about 40 meV per Sc atom), fcc In and solid Br₂.", "No moments survive from a start with parallel spins.", "The band gap is indirect, from Γ to the zone-boundary point k = (0, 0, 1.5). The least direct gap lies at the zone-boundary point k = (0, 0, 1.5). Here k is in the reciprocal axes of the conventional cell."], "on_the_method": {"known_error": "On compounds with a large volume per atom in our tests, it missed measured formation enthalpies by 0.06 eV per atom and volumes by 1.7% on average. Its competing phases and elements may have used any of our builds. Put on one zero, their energies agreed within 0.13 meV per atom in nine of ten, but about one magnetic run in fifty ended in another state."}}, "run_times": {"relaxation_and_ground_state": ["The learned potential PET-MAD, first guess at the structure, which DFT may not use (10 atoms): 13 s on 4 vCPUs (AMD EPYC).", "Our DFT code, r²SCAN+rVV10 single point, 3 runs (10 atoms, 3×3×3 k-mesh): from 10 s to 25 s (spin-polarised) on 4 vCPUs (Intel Xeon), summing to 51 s.", "Our DFT code, r²SCAN+rVV10 relaxation, 4 runs (10 atoms): from 14 s (3×3×3 k-mesh, 2 steps) to 43 s (16 k-points, 9 steps) on 4 vCPUs (Intel Xeon), summing to 1.8 min.", "Our DFT code, r²SCAN+rVV10 relaxation (10 atoms, 5×5×5 k-mesh, 2 steps): 11 s on 16 vCPUs (Intel Xeon).", "Our DFT code, r²SCAN+rVV10 single point with band energies (10 atoms, 3×3×3 k-mesh, bands at 47 k-points): 12 s on 16 vCPUs (Intel Xeon).", "Our DFT code, r²SCAN+rVV10 single point with band energies (10 atoms, 3×3×3 k-mesh, bands at 28 k-points): 24 s on 4 vCPUs (Intel Xeon).", "Our DFT code, r²SCAN+rVV10+SOC single point with band energies, 2 runs (10 atoms, 3×3×3 k-mesh): 11 s (bands at 9 k-points) and 16 s (with a search for the band edges over many further k-points) on 16 vCPUs (Intel Xeon).", "Together these used 26 vCPU-minutes."]}}